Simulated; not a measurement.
{"material": "amorphous Hf₀.₉Ba₀.₁O₁.₉ on Si", "family": "amorphous insulators on silicon, germanium and other cubic channels", "design": {"channel": "Si", "host": "Hf", "guest": "Ba", "share": 0.1, "nitrogen": 0}, "what": "one periodic stack of amorphous Hf₀.₉Ba₀.₁O₁.₉ and Si(001), with two interfaces", "formula": "Ba4Hf34O88Si88", "method": "A stack is periodic, with two abrupt interfaces on Si(001), and has no native oxide, interlayer, hydrogen or fixed charge. The insulator has just enough extra anions to take the electrons of the faces' cut bonds. The insulator was melted and quenched between the faces by the learned potential PET-MAD, with every mass set to 25 u, under restraints that keep the channel whole, its back bonds free of anions, the anions apart and the film unpolarised. Then r²SCAN relaxed it for up to about eight steps at one k-point, with the channel's inner planes held, and lined up the two sides by the potentials at their atoms. The insulator's edges are medians over 6 cells of the glass alone, which PET-MAD quenched and r²SCAN relaxed. They are from PBE0 with 1/ε∞ of exact exchange, in one snapshot of PET-MAD's zero-point and 300 K vibrations. The channel's edges are HSE06's at r²SCAN's lattice, with the valence edge raised as spin–orbit coupling raises r²SCAN's. The code is our DFT code, but for the channel's lattice and spin–orbit shift and the glass's ε∞, which are VASP's.", "check_against_measurements": {"summary": "This method failed its check, against internal photoemission from one group on 12 channels and photoemission from seven groups on silicon. Between channels, a change in the insulator's conduction edge over the channel's valence edge was 0.68 eV off (root mean square), where 0.5 was allowed and predicting no change gives 0.70. A change of insulator was 0.69 eV off for electrons, against 0.64, and 0.87 for holes, against 0.92. Without silica, both were about twice as far off as predicting no change. Against internal photoemission, the conduction edges of insulators other than silica lay 0.5 eV too low on silicon, on average, and 0.5 eV too high on germanium. Barriers for holes were 0.7 eV too high on average, and Al₂O₃'s and HfO₂'s on silicon 0.9 to 2.3 eV too high. Nine of the alloy channels weren't compared, SiGe among them. The channel's gap, which the barrier for electrons subtracts, is unchecked, as are the density, the permittivity and the bonds.", "properties": {}}, "caveats": ["The potential feels no long-range field, and it sets where the ions near the interface end up, and so the interface's dipole. Melting eight pairs again in r²SCAN moved their mean barriers by up to 0.7 eV, and the standard errors leave that out.", "A stack has a gap if r²SCAN gives it over 0.3 eV at its one k-point. The others are averaged in, and the mean is unsound if they are the majority.", "By our own rule, a cell is partly crystallised if its cations' strongest Bragg peak is over half a perfect crystal's. Glassy ones have 0.15 to 0.4 of it, and some lie between.", "The hybrid's gaps of these glasses can miss those of real films by about 2 eV either way. Silica's is 9.9 eV against a measured 8.9 (Afanas'ev and Stesmans, 2000)."], "against_photoemission": "This very pair wasn't compared. In the check's HfO₂ on Si, the insulator's conduction edge over the channel's valence edge is 0.65 eV below the median of 3 series of measurements (whose values span 0.1 eV), and the barrier for holes is 1.12 eV above the median of 6 series of measurements (whose values span 0.6 eV). In the check's Hf₀.₉Si₀.₁O₂ on Si, the insulator's conduction edge over the channel's valence edge is 0.25 eV below one group's measured value, and the barrier for holes is 0.63 eV above one group's measured value. This design may miss by another amount.", "this_stack": {"electron_barrier_ev": 1.64, "hole_barrier_ev": 3.298, "r2scan_gap_at_one_k_point_ev": 1.132}, "mean_of_all_stacks": {"electron_barrier_ev": 1.687, "hole_barrier_ev": 3.251, "percent_with_a_gap": 100.0}, "partly_crystallised": false, "strongest_bragg_peak_of_the_cations": 0.246, "mean_atom_of_the_channel_faces": {"bonds_to_insulator_anions": 2.0, "bonds_to_insulator_cations": 0.0, "bonds_along_the_face": 0.0, "share_with_under_four_bonds": 0.0}, "largest_force_left_ev_angstrom": 0.062, "quench_ps": 13.8, "structure_from_learned_potential": {"lattice_angstrom": [[10.88, 0.0, 0.0], [0.0, 10.88, 0.0], [0.0, 0.0, 30.666]], "sites_fractional": [["Si", 0.0031, 0.023, 0.4433], ["Si", 0.2182, 0.2231, 0.4502], ["Si", 0.9702, 0.468, 0.4494], ["Si", 0.2602, 0.7832, 0.4402], ["Si", 0.4802, 0.975, 0.4425], ["Si", 0.7705, 0.2517, 0.4448], ["Si", 0.5205, 0.5218, 0.4411], ["Si", 0.7206, 0.7346, 0.4437], ["Si", 0.1217, 0.3725, 0.4037], ["Si", 0.371, 0.1281, 0.4038], ["Si", 0.1136, 0.882, 0.3987], ["Si", 0.3742, 0.6321, 0.3987], ["Si", 0.6259, 0.3684, 0.4022], ["Si", 0.8759, 0.1286, 0.3951], ["Si", 0.6194, 0.8716, 0.3966], ["Si", 0.8727, 0.6221, 0.4043], ["Si", 0.0036, 0.2541, 0.354], ["Si", 0.2498, 0.0024, 0.356], ["Si", 0.9957, 0.7458, 0.3567], ["Si", 0.2475, 0.4985, 0.3573], ["Si", 0.4972, 0.2487, 0.3571], ["Si", 0.7486, 0.999, 0.3545], ["Si", 0.4976, 0.7491, 0.3524], ["Si", 0.7492, 0.4983, 0.3569], ["Si", 0.125, 0.125, 0.3104], ["Si", 0.375, 0.375, 0.3104], ["Si", 0.125, 0.625, 0.3104], ["Si", 0.375, 0.875, 0.3104], ["Si", 0.625, 0.125, 0.3104], ["Si", 0.875, 0.375, 0.3104], ["Si", 0.625, 0.625, 0.3104], ["Si", 0.875, 0.875, 0.3104], ["Si", 0.0, 0.0, 0.2661], ["Si", 0.25, 0.25, 0.2661], ["Si", 0.0, 0.5, 0.2661], ["Si", 0.25, 0.75, 0.2661], ["Si", 0.5, 0.0, 0.2661], ["Si", 0.75, 0.25, 0.2661], ["Si", 0.5, 0.5, 0.2661], ["Si", 0.75, 0.75, 0.2661], ["Si", 0.125, 0.375, 0.2217], ["Si", 0.375, 0.125, 0.2217], ["Si", 0.125, 0.875, 0.2217], ["Si", 0.375, 0.625, 0.2217], ["Si", 0.625, 0.375, 0.2217], ["Si", 0.875, 0.125, 0.2217], ["Si", 0.625, 0.875, 0.2217], ["Si", 0.875, 0.625, 0.2217], ["Si", 0.0, 0.25, 0.1774], ["Si", 0.25, 0.0, 0.1774], ["Si", 0.0, 0.75, 0.1774], ["Si", 0.25, 0.5, 0.1774], ["Si", 0.5, 0.25, 0.1774], ["Si", 0.75, 0.0, 0.1774], ["Si", 0.5, 0.75, 0.1774], ["Si", 0.75, 0.5, 0.1774], ["Si", 0.125, 0.125, 0.133], ["Si", 0.375, 0.375, 0.133], ["Si", 0.125, 0.625, 0.133], ["Si", 0.375, 0.875, 0.133], ["Si", 0.625, 0.125, 0.133], ["Si", 0.875, 0.375, 0.133], ["Si", 0.625, 0.625, 0.133], ["Si", 0.875, 0.875, 0.133], ["Si", 0.0035, 0.995, 0.0883], ["Si", 0.2549, 0.2483, 0.0885], ["Si", 0.0047, 0.4946, 0.087], ["Si", 0.2563, 0.7483, 0.0872], ["Si", 0.505, 0.9927, 0.0888], ["Si", 0.7474, 0.2556, 0.0881], ["Si", 0.503, 0.4955, 0.087], ["Si", 0.7575, 0.7472, 0.089], ["Si", 0.1369, 0.3725, 0.0417], ["Si", 0.3822, 0.1207, 0.0456], ["Si", 0.1357, 0.876, 0.0417], ["Si", 0.3881, 0.6263, 0.0421], ["Si", 0.6222, 0.3719, 0.0384], ["Si", 0.8764, 0.1273, 0.0485], ["Si", 0.6434, 0.8781, 0.0449], ["Si", 0.8794, 0.6221, 0.0428], ["Si", 0.0174, 0.2266, 0.0037], ["Si", 0.2402, 0.0294, 0.9979], ["Si", 0.0325, 0.7234, 0.0016], ["Si", 0.2515, 0.5135, 0.9968], ["Si", 0.5196, 0.2118, 0.9961], ["Si", 0.7482, 0.0241, 0.9992], ["Si", 0.5365, 0.7407, 0.0013], ["Si", 0.7317, 0.5234, 0.9977], ["Hf", 0.3819, 0.5275, 0.8855], ["Hf", 0.8481, 0.1359, 0.832], ["O", 0.5528, 0.4369, 0.8952], ["O", 0.4468, 0.408, 0.6697], ["O", 0.7916, 0.4712, 0.8628], ["O", 0.1826, 0.3224, 0.7907], ["O", 0.4402, 0.5455, 0.8214], ["O", 0.6286, 0.1236, 0.7165], ["O", 0.2894, 0.0087, 0.9483], ["O", 0.7672, 0.8912, 0.6967], ["Hf", 0.2614, 0.1817, 0.738], ["Hf", 0.6835, 0.5908, 0.8996], ["O", 0.3548, 0.1383, 0.6858], ["Hf", 0.8864, 0.3586, 0.9075], ["O", 0.9812, 0.565, 0.5945], ["O", 0.8775, 0.0534, 0.6473], ["Hf", 0.3439, 0.1553, 0.9022], ["O", 0.3282, 0.3493, 0.8707], ["O", 0.4443, 0.4832, 0.4846], ["O", 0.4042, 0.2975, 0.754], ["O", 0.6049, 0.2223, 0.6231], ["Ba", 0.9854, 0.978, 0.7162], ["O", 0.3739, 0.9861, 0.8701], ["O", 0.7424, 0.519, 0.6478], ["O", 0.3645, 0.8452, 0.5996], ["O", 0.8537, 0.3941, 0.7476], ["O", 0.7541, 0.2288, 0.8856], ["Hf", 0.6937, 0.3761, 0.6059], ["O", 0.6639, 0.3775, 0.7981], ["O", 0.3371, 0.0524, 0.5459], ["O", 0.2076, 0.7202, 0.4851], ["Hf", 0.9016, 0.6267, 0.6463], ["O", 0.648, 0.8729, 0.7872], ["O", 0.9927, 0.4907, 0.8014], ["O", 0.2045, 0.542, 0.8469], ["O", 0.2873, 0.4953, 0.9455], ["O", 0.6668, 0.6452, 0.8298], ["Hf", 0.7996, 0.528, 0.7952], ["O", 0.7896, 0.7345, 0.897], ["O", 0.781, 0.4805, 0.9486], ["O", 0.8786, 0.965, 0.8455], ["Hf", 0.3126, 0.8802, 0.7579], ["O", 0.2672, 0.832, 0.6948], ["O", 0.1347, 0.6116, 0.9886], ["O", 0.0126, 0.5072, 0.4983], ["O", 0.4469, 0.5622, 0.7403], ["Hf", 0.9463, 0.1409, 0.5954], ["O", 0.3627, 0.886, 0.4568], ["O", 0.2971, 0.3157, 0.5981], ["Hf", 0.2262, 0.1952, 0.558], ["O", 0.878, 0.1556, 0.7689], ["O", 0.5132, 0.6633, 0.8973], ["O", 0.7337, 0.1616, 0.485], ["Hf", 0.0748, 0.6565, 0.8103], ["O", 0.014, 0.7539, 0.95], ["O", 0.6279, 0.9211, 0.5678], ["O", 0.2586, 0.269, 0.4979], ["O", 0.4504, 0.7391, 0.5248], ["Hf", 0.531, 0.6837, 0.7842], ["Hf", 0.7239, 0.2546, 0.7521], ["Ba", 0.6624, 0.6573, 0.5545], ["O", 0.6271, 0.6206, 0.4583], ["O", 0.7695, 0.4416, 0.5497], ["Ba", 0.1303, 0.8235, 0.5842], ["O", 0.6329, 0.6326, 0.9791], ["O", 0.8317, 0.9768, 0.961], ["O", 0.8116, 0.7708, 0.6166], ["Hf", 0.7463, 0.9892, 0.5099], ["O", 0.5975, 0.8897, 0.8697], ["O", 0.8312, 0.0252, 0.5667], ["Hf", 0.6126, 0.9383, 0.7236], ["O", 0.4395, 0.2325, 0.9522], ["O", 0.6459, 0.3513, 0.7033], ["O", 0.2886, 0.7088, 0.9047], ["O", 0.8885, 0.7031, 0.8023], ["O", 0.1136, 0.1152, 0.46], ["O", 0.9205, 0.9774, 0.4838], ["Hf", 0.7661, 0.8145, 0.8405], ["Hf", 0.6119, 0.3057, 0.8557], ["O", 0.0101, 0.5363, 0.6945], ["Hf", 0.3349, 0.6094, 0.5113], ["Hf", 0.5096, 0.2322, 0.6775], ["Hf", 0.4531, 0.9162, 0.5465], ["O", 0.1914, 0.5265, 0.7466], ["O", 0.272, 0.568, 0.5668], ["Hf", 0.144, 0.3472, 0.8553], ["O", 0.9676, 0.2633, 0.8554], ["O", 0.6693, 0.1384, 0.8099], ["Hf", 0.5207, 0.007, 0.8255], ["O", 0.6344, 0.1184, 0.9856], ["O", 0.0329, 0.756, 0.6642], ["O", 0.4039, 0.8035, 0.8102], ["O", 0.1536, 0.7596, 0.7633], ["O", 0.5521, 0.9888, 0.4897], ["O", 0.4435, 0.0178, 0.7661], ["O", 0.2842, 0.6203, 0.6539], ["Hf", 0.1217, 0.6336, 0.9136], ["O", 0.1137, 0.0691, 0.5927], ["O", 0.8715, 0.3078, 0.608], ["O", 0.4862, 0.1748, 0.8574], ["Hf", 0.1629, 0.6657, 0.6985], ["Hf", 0.0402, 0.4014, 0.741], ["Hf", 0.5868, 0.5285, 0.6945], ["Hf", 0.3711, 0.4761, 0.6135], ["Hf", 0.7409, 0.9336, 0.6286], ["O", 0.0611, 0.7397, 0.8663], ["Hf", 0.4205, 0.7891, 0.6573], ["O", 0.4784, 0.828, 0.964], ["O", 0.5279, 0.6463, 0.6486], ["O", 0.0443, 0.2665, 0.5522], ["Hf", 0.9497, 0.4257, 0.5535], ["O", 0.482, 0.7986, 0.7274], ["O", 0.6837, 0.6032, 0.7461], ["Ba", 0.0236, 0.9726, 0.9164], ["O", 0.0433, 0.4609, 0.9023], ["O", 0.7447, 0.807, 0.4897], ["O", 0.5613, 0.9215, 0.6574], ["O", 0.9491, 0.2701, 0.9594], ["Hf", 0.4317, 0.8302, 0.9023], ["O", 0.8688, 0.358, 0.4611], ["O", 0.1718, 0.1857, 0.888], ["O", 0.1079, 0.2521, 0.7126], ["Hf", 0.338, 0.4505, 0.778], ["O", 0.5359, 0.4643, 0.586], ["O", 0.1976, 0.0237, 0.7612], ["O", 0.1193, 0.1207, 0.9897]]}, "structure_after_r2scan": {"lattice_angstrom": [[10.88, 0.0, 0.0], [0.0, 10.88, 0.0], [0.0, 0.0, 30.666]], "sites_fractional": [["Si", 0.002, 0.0234, 0.4409], ["Si", 0.2154, 0.2229, 0.4496], ["Si", 0.9659, 0.4689, 0.4493], ["Si", 0.2604, 0.7807, 0.4386], ["Si", 0.4784, 0.9747, 0.4428], ["Si", 0.7675, 0.2531, 0.4427], ["Si", 0.5182, 0.5244, 0.4415], ["Si", 0.7197, 0.7361, 0.4435], ["Si", 0.1199, 0.3741, 0.4044], ["Si", 0.3707, 0.1293, 0.4044], ["Si", 0.1134, 0.8804, 0.398], ["Si", 0.3744, 0.6316, 0.3978], ["Si", 0.6223, 0.371, 0.4023], ["Si", 0.875, 0.1308, 0.3938], ["Si", 0.6195, 0.874, 0.3969], ["Si", 0.8715, 0.6234, 0.4046], ["Si", 0.0042, 0.2556, 0.3536], ["Si", 0.2503, 0.0026, 0.3559], ["Si", 0.9952, 0.745, 0.3561], ["Si", 0.2467, 0.4979, 0.357], ["Si", 0.4967, 0.2487, 0.3568], ["Si", 0.7487, 0.9993, 0.354], ["Si", 0.4987, 0.75, 0.3524], ["Si", 0.7487, 0.4987, 0.3569], ["Si", 0.125, 0.125, 0.3104], ["Si", 0.375, 0.375, 0.3104], ["Si", 0.125, 0.625, 0.3104], ["Si", 0.375, 0.875, 0.3104], ["Si", 0.625, 0.125, 0.3104], ["Si", 0.875, 0.375, 0.3104], ["Si", 0.625, 0.625, 0.3104], ["Si", 0.875, 0.875, 0.3104], ["Si", 0.0, 0.0, 0.2661], ["Si", 0.25, 0.25, 0.2661], ["Si", 0.0, 0.5, 0.2661], ["Si", 0.25, 0.75, 0.2661], ["Si", 0.5, 0.0, 0.2661], ["Si", 0.75, 0.25, 0.2661], ["Si", 0.5, 0.5, 0.2661], ["Si", 0.75, 0.75, 0.2661], ["Si", 0.125, 0.375, 0.2217], ["Si", 0.375, 0.125, 0.2217], ["Si", 0.125, 0.875, 0.2217], ["Si", 0.375, 0.625, 0.2217], ["Si", 0.625, 0.375, 0.2217], ["Si", 0.875, 0.125, 0.2217], ["Si", 0.625, 0.875, 0.2217], ["Si", 0.875, 0.625, 0.2217], ["Si", 0.0, 0.25, 0.1774], ["Si", 0.25, 0.0, 0.1774], ["Si", 0.0, 0.75, 0.1774], ["Si", 0.25, 0.5, 0.1774], ["Si", 0.5, 0.25, 0.1774], ["Si", 0.75, 0.0, 0.1774], ["Si", 0.5, 0.75, 0.1774], ["Si", 0.75, 0.5, 0.1774], ["Si", 0.125, 0.125, 0.133], ["Si", 0.375, 0.375, 0.133], ["Si", 0.125, 0.625, 0.133], ["Si", 0.375, 0.875, 0.133], ["Si", 0.625, 0.125, 0.133], ["Si", 0.875, 0.375, 0.133], ["Si", 0.625, 0.625, 0.133], ["Si", 0.875, 0.875, 0.133], ["Si", 0.0009, 0.9975, 0.0885], ["Si", 0.2535, 0.2488, 0.0886], ["Si", 0.0028, 0.4957, 0.0873], ["Si", 0.254, 0.7492, 0.0874], ["Si", 0.5039, 0.9933, 0.0887], ["Si", 0.7474, 0.2552, 0.088], ["Si", 0.501, 0.4962, 0.0873], ["Si", 0.7541, 0.7498, 0.0892], ["Si", 0.1328, 0.3717, 0.042], ["Si", 0.3783, 0.1195, 0.0457], ["Si", 0.1314, 0.8773, 0.0422], ["Si", 0.3833, 0.6255, 0.0424], ["Si", 0.6183, 0.3713, 0.0388], ["Si", 0.8736, 0.1266, 0.0472], ["Si", 0.6408, 0.8794, 0.0441], ["Si", 0.8738, 0.6228, 0.0437], ["Si", 0.016, 0.2263, 0.0033], ["Si", 0.2362, 0.0277, 0.998], ["Si", 0.0246, 0.7263, 0.0032], ["Si", 0.2429, 0.5154, 0.9982], ["Si", 0.5139, 0.2124, 0.9966], ["Si", 0.7434, 0.0264, 0.9976], ["Si", 0.5303, 0.7407, 0.0025], ["Si", 0.7254, 0.5246, 0.999], ["Hf", 0.3718, 0.5307, 0.8869], ["Hf", 0.8366, 0.1385, 0.8337], ["O", 0.5413, 0.4417, 0.898], ["O", 0.4317, 0.4129, 0.6709], ["O", 0.7772, 0.4736, 0.8645], ["O", 0.166, 0.3245, 0.7917], ["O", 0.4362, 0.5419, 0.8232], ["O", 0.6139, 0.1279, 0.7183], ["O", 0.2868, 0.0037, 0.9481], ["O", 0.7544, 0.899, 0.6993], ["Hf", 0.2462, 0.1889, 0.7404], ["Hf", 0.6709, 0.5953, 0.9024], ["O", 0.3399, 0.1448, 0.6883], ["Hf", 0.8766, 0.3615, 0.9089], ["O", 0.9658, 0.5663, 0.5957], ["O", 0.8701, 0.053, 0.6471], ["Hf", 0.3353, 0.1569, 0.9032], ["O", 0.3172, 0.3502, 0.8726], ["O", 0.4435, 0.4881, 0.4857], ["O", 0.3874, 0.3058, 0.7562], ["O", 0.5891, 0.2288, 0.6248], ["Ba", 0.973, 0.9816, 0.7185], ["O", 0.3629, 0.9896, 0.8695], ["O", 0.7271, 0.5185, 0.6488], ["O", 0.3564, 0.8505, 0.6013], ["O", 0.8388, 0.3984, 0.7484], ["O", 0.7439, 0.2336, 0.8866], ["Hf", 0.6796, 0.3799, 0.6054], ["O", 0.6521, 0.3798, 0.8001], ["O", 0.3344, 0.0602, 0.547], ["O", 0.2068, 0.7176, 0.4835], ["Hf", 0.8874, 0.6258, 0.648], ["O", 0.6343, 0.874, 0.7889], ["O", 0.9773, 0.4929, 0.803], ["O", 0.2004, 0.5392, 0.8436], ["O", 0.273, 0.4974, 0.9459], ["O", 0.6543, 0.649, 0.8318], ["Hf", 0.7857, 0.5316, 0.7972], ["O", 0.7787, 0.7371, 0.8984], ["O", 0.7744, 0.4821, 0.9498], ["O", 0.8675, 0.9671, 0.8454], ["Hf", 0.2982, 0.8831, 0.76], ["O", 0.2528, 0.8372, 0.6965], ["O", 0.1263, 0.6141, 0.9899], ["O", 0.0019, 0.5088, 0.499], ["O", 0.4286, 0.5672, 0.7423], ["Hf", 0.9392, 0.1414, 0.5951], ["O", 0.3603, 0.8853, 0.4551], ["O", 0.2866, 0.3236, 0.5979], ["Hf", 0.2186, 0.1994, 0.5581], ["O", 0.8666, 0.1605, 0.7706], ["O", 0.5006, 0.6688, 0.8981], ["O", 0.7285, 0.1623, 0.4826], ["Hf", 0.0626, 0.6572, 0.811], ["O", 0.0048, 0.7562, 0.9513], ["O", 0.621, 0.9263, 0.5715], ["O", 0.2513, 0.2702, 0.4978], ["O", 0.4447, 0.7467, 0.5266], ["Hf", 0.5174, 0.6857, 0.7863], ["Hf", 0.7102, 0.2579, 0.7539], ["Ba", 0.6565, 0.6627, 0.5547], ["O", 0.6254, 0.623, 0.4582], ["O", 0.7565, 0.4451, 0.5491], ["Ba", 0.1239, 0.8172, 0.5859], ["O", 0.6261, 0.6331, 0.9789], ["O", 0.8223, 0.9837, 0.9573], ["O", 0.7963, 0.7714, 0.6195], ["Hf", 0.7451, 0.9922, 0.5081], ["O", 0.5848, 0.8922, 0.871], ["O", 0.8287, 0.028, 0.5645], ["Hf", 0.5974, 0.9426, 0.7258], ["O", 0.4318, 0.2343, 0.9529], ["O", 0.628, 0.3561, 0.7065], ["O", 0.2763, 0.7106, 0.9052], ["O", 0.8754, 0.7056, 0.8036], ["O", 0.112, 0.1141, 0.459], ["O", 0.915, 0.9792, 0.4807], ["Hf", 0.7537, 0.8169, 0.8422], ["Hf", 0.6012, 0.3124, 0.8582], ["O", 0.9961, 0.539, 0.6957], ["Hf", 0.3335, 0.6137, 0.5123], ["Hf", 0.495, 0.2375, 0.6794], ["Hf", 0.4492, 0.9233, 0.5491], ["O", 0.1733, 0.5334, 0.7491], ["O", 0.264, 0.5792, 0.5677], ["Hf", 0.133, 0.3463, 0.8568], ["O", 0.9579, 0.2646, 0.8568], ["O", 0.6584, 0.1413, 0.8113], ["Hf", 0.5117, 0.0123, 0.8275], ["O", 0.6282, 0.12, 0.9845], ["O", 0.0182, 0.7578, 0.6649], ["O", 0.3845, 0.7983, 0.811], ["O", 0.1353, 0.7669, 0.7644], ["O", 0.5477, 0.9878, 0.4906], ["O", 0.4322, 0.019, 0.7685], ["O", 0.2691, 0.6266, 0.6555], ["Hf", 0.1109, 0.6347, 0.9163], ["O", 0.1065, 0.0698, 0.5913], ["O", 0.8555, 0.307, 0.6062], ["O", 0.4787, 0.1787, 0.8597], ["Hf", 0.1477, 0.6713, 0.7003], ["Hf", 0.0248, 0.4051, 0.7426], ["Hf", 0.5694, 0.5312, 0.6967], ["Hf", 0.3592, 0.4832, 0.6144], ["Hf", 0.7296, 0.9353, 0.6312], ["O", 0.0525, 0.7372, 0.8673], ["Hf", 0.4071, 0.7932, 0.6595], ["O", 0.4695, 0.8268, 0.9653], ["O", 0.5129, 0.6496, 0.6505], ["O", 0.0365, 0.271, 0.5533], ["Hf", 0.9368, 0.4271, 0.5539], ["O", 0.4673, 0.8025, 0.7291], ["O", 0.6677, 0.6059, 0.7478], ["Ba", 0.0179, 0.9737, 0.9162], ["O", 0.034, 0.4645, 0.9016], ["O", 0.7436, 0.8073, 0.4899], ["O", 0.5483, 0.9252, 0.66], ["O", 0.9466, 0.2723, 0.9591], ["Hf", 0.417, 0.8348, 0.9044], ["O", 0.8658, 0.3575, 0.4605], ["O", 0.1632, 0.1823, 0.8873], ["O", 0.0942, 0.2576, 0.7134], ["Hf", 0.3206, 0.4581, 0.7815], ["O", 0.5224, 0.472, 0.5861], ["O", 0.1858, 0.0289, 0.7632], ["O", 0.1182, 0.1217, 0.9873]]}, "definitions": "The barrier for holes is the channel's valence edge less the insulator's, and that for electrons is the insulator's conduction edge less the channel's. By our own rule, the glass's valence edge passes over one filled level for every 20 anions, which in oxides usually puts it 0.2 to 0.7 eV under the highest, and with nitrogen can put it further. Its conduction edge passes over up to as many empty levels that are spread over fewer than ten atoms.", "run_times": ["r²SCAN and HSE06 on the channel's crystal in our DFT code (8 atoms): 26 s on 16 vCPUs (Intel Xeon).", "melt, quench and vibrations of the glass with PET-MAD, 6 runs (99 atoms): 970 to 2,578 s each on 4 vCPUs (AMD EPYC, Intel Xeon).", "r²SCAN relaxation of the glass in our DFT code, 6 runs (99 atoms): 268 to 733 s each on 16 vCPUs (Intel Xeon).", "levels of the glass in our DFT code, once with HSE06 and twice with dielectric-dependent PBE0, 6 runs (99 atoms): 452 to 945 s each on 16 vCPUs (AMD EPYC, Intel Xeon).", "melt and quench of the insulator on the channel with PET-MAD, 10 runs (214 atoms): 519 to 1,431 s each on 16 vCPUs (AMD EPYC, Intel Xeon).", "r²SCAN relaxation of the stack in our DFT code, 10 runs (214 atoms): 172 to 521 s each on 16 vCPUs (AMD EPYC, Intel Xeon)."]}